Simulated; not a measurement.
{"pair": "Zr–La", "atomic_numbers": [40, 57], "series": ["Short-range repulsion between Zr and another atom", "Short-range repulsion between La and another atom"], "about": "The energy of two neutral atoms as they're pushed together, over that of the separate atoms in the same method. It sets how an ion scatters and slows in plasma etching, sputtering and implantation. Each value is that of the lowest electronic state found with the nuclei at rest. A real collision can be too fast to stay in that state, and can eject electrons, and in a solid the neighbours change the last few eV.", "method": "All-electron calculations in PySCF, spin-unrestricted, with scalar relativity (spin-free X2C), Gaussian nuclei, density fitting and no spin–orbit coupling. The basis is Dyall's uncontracted all-electron triple-zeta one, to which we added even-tempered diffuse functions, and d and f functions in its gaps. It has no counterpoise correction. Of the functionals, r²SCAN is the main one, and only ωB97M-V has a term for dispersion.", "search": "At each distance r²SCAN searched the spins and the numbers of filled σ, π, δ and φ orbitals, in the like double-zeta basis, with real orbitals and the symmetry C2v. It moved one electron at a time, tried the neighbouring distances' configurations and orbitals, and tried opposite spins on the two atoms. The other methods ranked up to twelve of its configurations within 2 eV of its lowest, in that basis. Its own lowest few and each of theirs were then run in the triple-zeta basis, where each method gives its lowest. They all start from r²SCAN's orbitals, so they can miss a state that it puts higher or lacks, as where Hartree–Fock would part the two spins further, or slide into another of the same symmetry. No solution's stability was tested, so one may be a saddle point, and too high. For each free atom, up to eight within 2 eV were run in every method. A d-block atom was also run from every high-spin filling of its s and d orbitals, and of their hybrids. Under about 100 eV, Hartree–Fock then made a like search of its own for the pair, and gives the lower of its two results. MP2 and CCSD(T) weren't run on that search's states.", "correlated_methods": "CCSD(T) is unrestricted MP2 in the triple-zeta basis, plus the difference between CCSD(T) and MP2 in the double-zeta one, without its highest empty orbitals. For the pair it's the lowest over the configurations that are lowest in r²SCAN, ωB97M-V or MP2. A run with an amplitude over 0.6 has broken down, and isn't counted, for the pair or for an atom. CCSD(T) also needs the same Hartree–Fock determinant in both bases. So under 100 eV it isn't given where a jump in the difference between their MP2 correlation energies suggests otherwise, as at about 0.2% of points. MP2 and CCSD(T) correlate the outer 33 of the 97 electrons, and are given only at distances where a gap still lies between those and the rest. In MP2 tests of four heavy pairs that freeze shallow shells, that raised the repulsion by up to 4% at 20 to 110 eV, and by up to 16% at a few eV.", "formulas": "ZBL, Kr–C and Molière aren't calculations of this pair. They're the general screened Coulomb formulas that simulators of sputtering and implantation use, with the last two on Firsov's screening length, as in SDTrimSP's manual (Mutzke et al., report IPP 2019-02).", "numerical_checks": "A sample of 89 pairs was searched again, about twice as widely. Atoms with open d shells are the hardest to search, and there is one such atom in 39 of those pairs, and two in 14. Of the sample's 1845 distances, the second search was over 0.05 eV lower at 5 (at worst by 0.08 eV, for Mg–La at 2.2 Å, or 4% of its energy of 2.11 eV), and the first at 4 (at worst by 0.12 eV, for Br–Zr at 2 Å, or 7.1% of its energy of -1.67 eV). At 24 test geometries of 12 pairs, a much finer grid, exact integrals on the same density, and dropping fewer nearly dependent functions each moved r²SCAN's repulsion by at most 0.004 eV, and at most 0.7%.", "lab_check": "This sort of pair hasn't been checked against measurements, which we have only for pairs of noble gases. Pairs of noble gases missed our check against 26 curves of 14 pairs, which were fitted to the scattering of fast beams between 1954 and 1974, and mostly come from one review (Leonas, Sov. Phys. Usp. 15, 266 (1973)). At the middles of those curves, from 0.4 to 78 eV, r²SCAN's closest approach is off by a mean 5.4% (the mark was 5%, the signed mean is +3.7% and the worst 13%), CCSD(T)'s by 5.4% and the ZBL formula's by 9.7%. In its changes between pairs, of a mean 0.61 Å, r²SCAN is off by 21% (the mark was a third), with the right sign in 219 of the 222 over 0.1 Å.", "doubts": ["CCSD(T) puts the free Zr atom's configuration that is lowest in r²SCAN 0.7 eV over another. So the two methods' curves end in unlike atoms, and r²SCAN's last few eV are less sure, as are the formulas' errors against them.", "CCSD(T) puts the free La atom's configuration that is lowest in r²SCAN 0.5 eV over another. So the two methods' curves end in unlike atoms, and r²SCAN's last few eV are less sure, as are the formulas' errors against them.", "Some of these results are doubtful; see the notes after them."], "free_atoms_in_r²SCAN": {"Zr": {"spin": 4, "highest_filled_level_eV": -3.19, "spin_in_other_methods": {"LDA": 2, "ωB97M-V": 2, "Hartree–Fock": 2, "MP2": 2, "CCSD(T)": 2}}, "La": {"spin": 3, "highest_filled_level_eV": -2.94, "spin_in_other_methods": {"LDA": 1, "PBE0": 1, "ωB97M-V": 1, "MP2": 1, "CCSD(T)": 1}}}, "energies_eV": [{"distance_Å": 0.35, "r²SCAN": 8559.1, "LDA": 8534.7, "PBE0": 8554.5, "ωB97M-V": 8559.9, "Hartree–Fock": 8578.8, "MP2": 8571.1, "CCSD(T)": 8573.1, "ZBL": 8889.0, "Kr–C": 8257.8, "Molière": 9292.3}, {"distance_Å": 0.4, "r²SCAN": 5876.4, "LDA": 5856.5, "PBE0": 5873.9, "ωB97M-V": 5878.0, "Hartree–Fock": 5897.1, "MP2": 5888.3, "CCSD(T)": 5890.8, "ZBL": 6138.3, "Kr–C": 5667.4, "Molière": 6668.2}, {"distance_Å": 0.45, "r²SCAN": 4218.9, "LDA": 4201.8, "PBE0": 4217.3, "ωB97M-V": 4220.9, "Hartree–Fock": 4239.9, "MP2": 4231.0, "CCSD(T)": 4233.5, "ZBL": 4358.2, "Kr–C": 3993.3, "Molière": 4888.6}, {"distance_Å": 0.5, "r²SCAN": 3126.1, "LDA": 3110.8, "PBE0": 3125.1, "ωB97M-V": 3128.1, "Hartree–Fock": 3146.4, "MP2": 3137.4, "CCSD(T)": 3139.9, "ZBL": 3164.9, "Kr–C": 2875.8, "Molière": 3640.7}, {"distance_Å": 0.6, "r²SCAN": 1785.2, "LDA": 1772.9, "PBE0": 1784.4, "ωB97M-V": 1786.7, "Hartree–Fock": 1804.7, "MP2": 1794.0, "CCSD(T)": 1796.7, "ZBL": 1758.9, "Kr–C": 1571.3, "Molière": 2087.6}, {"distance_Å": 0.7, "r²SCAN": 1034.3, "LDA": 1024.2, "PBE0": 1034.0, "ωB97M-V": 1036.1, "Hartree–Fock": 1051.4, "MP2": 1039.9, "CCSD(T)": 1042.9, "ZBL": 1030.3, "Kr–C": 905.3, "Molière": 1234.6}, {"distance_Å": 0.8, "r²SCAN": 627.6, "LDA": 619.2, "PBE0": 627.8, "ωB97M-V": 629.2, "Hartree–Fock": 643.7, "MP2": 632.4, "CCSD(T)": 635.0, "ZBL": 627.6, "Kr–C": 542.1, "Molière": 746.1}, {"distance_Å": 0.9, "r²SCAN": 399.4, "LDA": 392.5, "PBE0": 400.0, "ωB97M-V": 401.2, "Hartree–Fock": 415.4, "MP2": 403.4, "CCSD(T)": 406.4, "ZBL": 394.3, "Kr–C": 333.9, "Molière": 458.1}, {"distance_Å": 1.0, "r²SCAN": 262.4, "LDA": 256.5, "PBE0": 263.0, "ωB97M-V": 263.9, "Hartree–Fock": 276.9, "MP2": 265.3, "CCSD(T)": 268.7, "ZBL": 254.2, "Kr–C": 209.9, "Molière": 284.9}, {"distance_Å": 1.1, "r²SCAN": 174.0, "LDA": 168.6, "PBE0": 174.4, "ωB97M-V": 175.2, "Hartree–Fock": 187.1, "MP2": 176.1, "CCSD(T)": 179.2, "ZBL": 167.6, "Kr–C": 134.1, "Molière": 178.9}, {"distance_Å": 1.2, "r²SCAN": 115.2, "LDA": 110.8, "PBE0": 115.6, "ωB97M-V": 116.5, "Hartree–Fock": 126.7, "MP2": 117.0, "CCSD(T)": 119.7, "ZBL": 112.8, "Kr–C": 86.67, "Molière": 113.3}, {"distance_Å": 1.3, "r²SCAN": 76.29, "LDA": 72.58, "PBE0": 76.55, "ωB97M-V": 77.53, "Hartree–Fock": 85.93, "MP2": 77.87, "CCSD(T)": 80.07, "ZBL": 77.25, "Kr–C": 56.55, "Molière": 72.27}, {"distance_Å": 1.4, "r²SCAN": 49.55, "LDA": 46.32, "PBE0": 49.74, "ωB97M-V": 50.47, "Hartree–Fock": 57.9, "MP2": 50.79, "CCSD(T)": 52.75, "ZBL": 53.81, "Kr–C": 37.17, "Molière": 46.37}, {"distance_Å": 1.5, "r²SCAN": 31.79, "LDA": 28.65, "PBE0": 31.66, "ωB97M-V": 32.31, "Hartree–Fock": 38.93, "MP2": 32.44, "CCSD(T)": 34.26, "ZBL": 38.05, "Kr–C": 24.59, "Molière": 29.9}, {"distance_Å": 1.6, "r²SCAN": 19.76, "LDA": 16.9, "PBE0": 19.57, "ωB97M-V": 20.21, "Hartree–Fock": 26.13, "MP2": 20.07, "CCSD(T)": 21.8, "ZBL": 27.28, "Kr–C": 16.34, "Molière": 19.37}, {"distance_Å": 1.8, "r²SCAN": 6.179, "LDA": 3.573, "PBE0": 5.816, "ωB97M-V": 6.294, "Hartree–Fock": 11.49, "MP2": 5.844, "CCSD(T)": 7.35, "ZBL": 14.53, "Kr–C": 7.313, "Molière": 8.218}, {"distance_Å": 2.0, "r²SCAN": 0.247, "LDA": -2.03, "PBE0": -0.088, "ωB97M-V": 0.368, "Hartree–Fock": 4.623, "MP2": -0.238, "CCSD(T)": 0.932, "ZBL": 8.05, "Kr–C": 3.315, "Molière": 3.531}, {"distance_Å": 2.2, "r²SCAN": -1.832, "LDA": -3.912, "PBE0": -2.185, "ωB97M-V": -1.821, "Hartree–Fock": 1.757, "MP2": -2.288, "CCSD(T)": -1.501, "ZBL": 4.596, "Kr–C": 1.519, "Molière": 1.532}, {"distance_Å": 2.4, "r²SCAN": -2.49, "LDA": -4.392, "PBE0": -2.788, "ωB97M-V": -2.323, "Hartree–Fock": 0.399, "MP2": -2.511, "CCSD(T)": -2.285, "ZBL": 2.684, "Kr–C": 0.701, "Molière": 0.671}], "closest_approach": {"about": "The turning point of a head-on collision with that energy in the centre-of-mass frame, by interpolating each method's energies.", "values": [{"energy_eV": 1, "distance_Å": {"r²SCAN": 1.959, "LDA": 1.87, "PBE0": 1.944, "ωB97M-V": 1.966, "Hartree–Fock": 2.286, "MP2": 1.938, "CCSD(T)": 1.996, "ZBL": 2.784, "Kr–C": 2.308, "Molière": 2.303}, "formulas'_errors_in_%_of_r²SCAN's_distance": {"ZBL": 42.1, "Kr–C": 17.8, "Molière": 17.6}, "of_the_methods_but_Hartree–Fock": {"spread_in_%_of_r²SCAN's_distance": 6.5, "against_ZBL": "all stop the atoms closer together"}}, {"energy_eV": 3, "distance_Å": {"r²SCAN": 1.884, "LDA": 1.814, "PBE0": 1.873, "ωB97M-V": 1.888, "Hartree–Fock": 2.095, "MP2": 1.87, "CCSD(T)": 1.913, "ZBL": 2.358, "Kr–C": 2.025, "Molière": 2.039}, "formulas'_errors_in_%_of_r²SCAN's_distance": {"ZBL": 25.2, "Kr–C": 7.5, "Molière": 8.2}, "of_the_methods_but_Hartree–Fock": {"spread_in_%_of_r²SCAN's_distance": 5.3, "against_ZBL": "all stop the atoms closer together"}}, {"energy_eV": 10, "distance_Å": {"r²SCAN": 1.725, "LDA": 1.683, "PBE0": 1.72, "ωB97M-V": 1.728, "Hartree–Fock": 1.832, "MP2": 1.722, "CCSD(T)": 1.749, "ZBL": 1.925, "Kr–C": 1.722, "Molière": 1.754}, "formulas'_errors_in_%_of_r²SCAN's_distance": {"ZBL": 11.6, "Kr–C": -0.2, "Molière": 1.7}, "of_the_methods_but_Hartree–Fock": {"spread_in_%_of_r²SCAN's_distance": 3.8, "against_ZBL": "all stop the atoms closer together"}}, {"energy_eV": 30, "distance_Å": {"r²SCAN": 1.513, "LDA": 1.491, "PBE0": 1.512, "ωB97M-V": 1.516, "Hartree–Fock": 1.566, "MP2": 1.517, "CCSD(T)": 1.53, "ZBL": 1.571, "Kr–C": 1.452, "Molière": 1.499}, "formulas'_errors_in_%_of_r²SCAN's_distance": {"ZBL": 3.9, "Kr–C": -4.0, "Molière": -0.9}, "of_the_methods_but_Hartree–Fock": {"spread_in_%_of_r²SCAN's_distance": 2.6, "against_ZBL": "all stop the atoms closer together"}}, {"energy_eV": 100, "distance_Å": {"r²SCAN": 1.235, "LDA": 1.224, "PBE0": 1.235, "ωB97M-V": 1.238, "Hartree–Fock": 1.261, "MP2": 1.239, "CCSD(T)": 1.245, "ZBL": 1.231, "Kr–C": 1.167, "Molière": 1.228}, "formulas'_errors_in_%_of_r²SCAN's_distance": {"ZBL": -0.3, "Kr–C": -5.5, "Molière": -0.6}, "of_the_methods_but_Hartree–Fock": {"spread_in_%_of_r²SCAN's_distance": 1.7, "against_ZBL": "they disagree on the sign"}}, {"energy_eV": 300, "distance_Å": {"r²SCAN": 0.968, "LDA": 0.963, "PBE0": 0.968, "ωB97M-V": 0.969, "Hartree–Fock": 0.98, "MP2": 0.97, "CCSD(T)": 0.973, "ZBL": 0.962, "Kr–C": 0.923, "Molière": 0.989}, "formulas'_errors_in_%_of_r²SCAN's_distance": {"ZBL": -0.6, "Kr–C": -4.6, "Molière": 2.2}, "of_the_methods_but_Hartree–Fock": {"spread_in_%_of_r²SCAN's_distance": 1.1, "against_ZBL": "all stop the atoms farther apart"}}, {"energy_eV": 1000, "distance_Å": {"r²SCAN": 0.706, "LDA": 0.705, "PBE0": 0.706, "ωB97M-V": 0.707, "Hartree–Fock": 0.71, "MP2": 0.708, "CCSD(T)": 0.708, "ZBL": 0.706, "Kr–C": 0.681, "Molière": 0.741}, "formulas'_errors_in_%_of_r²SCAN's_distance": {"ZBL": -0.1, "Kr–C": -3.6, "Molière": 4.9}, "of_the_methods_but_Hartree–Fock": {"spread_in_%_of_r²SCAN's_distance": 0.5, "against_ZBL": "they disagree on the sign"}}, {"energy_eV": 3000, "distance_Å": {"r²SCAN": 0.507, "LDA": 0.506, "PBE0": 0.507, "ωB97M-V": 0.507, "Hartree–Fock": 0.508, "MP2": 0.508, "CCSD(T)": 0.508, "ZBL": 0.509, "Kr–C": 0.4934, "Molière": 0.534}, "formulas'_errors_in_%_of_r²SCAN's_distance": {"ZBL": 0.3, "Kr–C": -2.7, "Molière": 5.3}, "of_the_methods_but_Hartree–Fock": {"spread_in_%_of_r²SCAN's_distance": 0.3, "against_ZBL": "all stop the atoms closer together"}}]}, "momentum_transfer_cross_section": {"about": "The classical scattering integral of 1 − cos θ over the impact area, at that energy in the centre-of-mass frame, by our own quadrature. A calculated curve counts only where it's positive, so the pair's attraction is left out. The nuclear stopping is the energy that the moving atom loses to one at rest, integrated over the impact area, and so is that area times half its loss in a head-on collision. It's for the elements' mean masses, and leaves out electronic stopping.", "values": [{"energy_eV": 100, "area_Å²": {"r²SCAN": 5.51, "LDA": 5.42, "PBE0": 5.52, "ωB97M-V": 5.54, "Hartree–Fock": 5.74, "MP2": 5.56, "CCSD(T)": 5.61, "ZBL": 5.5, "Kr–C": 4.88, "Molière": 5.33}, "formulas'_errors_in_%_of_r²SCAN's_area": {"ZBL": 0.0, "Kr–C": -11.3, "Molière": -3.1}, "nuclear_stopping": {"Zr on La": {"energy_in_the_laboratory_eV": 166, "eV_Å²": {"r²SCAN": 437.0, "ZBL": 436.0}}, "La on Zr": {"energy_in_the_laboratory_eV": 252, "eV_Å²": {"r²SCAN": 665.0, "ZBL": 664.0}}}}, {"energy_eV": 300, "area_Å²": {"r²SCAN": 3.52, "LDA": 3.48, "PBE0": 3.53, "ωB97M-V": 3.53, "Hartree–Fock": 3.62, "MP2": 3.54, "CCSD(T)": 3.57, "ZBL": 3.43, "Kr–C": 3.14, "Molière": 3.56}, "formulas'_errors_in_%_of_r²SCAN's_area": {"ZBL": -2.7, "Kr–C": -10.8, "Molière": 1.0}, "nuclear_stopping": {"Zr on La": {"energy_in_the_laboratory_eV": 497, "eV_Å²": {"r²SCAN": 837.0, "ZBL": 815.0}}, "La on Zr": {"energy_in_the_laboratory_eV": 757, "eV_Å²": {"r²SCAN": 1270.0, "ZBL": 1240.0}}}}, {"energy_eV": 1000, "area_Å²": {"r²SCAN": 1.92, "LDA": 1.91, "PBE0": 1.92, "ωB97M-V": 1.93, "Hartree–Fock": 1.95, "MP2": 1.93, "CCSD(T)": 1.94, "ZBL": 1.91, "Kr–C": 1.77, "Molière": 2.08}, "formulas'_errors_in_%_of_r²SCAN's_area": {"ZBL": -0.8, "Kr–C": -7.7, "Molière": 8.4}, "nuclear_stopping": {"Zr on La": {"energy_in_the_laboratory_eV": 1657, "eV_Å²": {"r²SCAN": 1520.0, "ZBL": 1510.0}}, "La on Zr": {"energy_in_the_laboratory_eV": 2523, "eV_Å²": {"r²SCAN": 2320.0, "ZBL": 2300.0}}}}, {"energy_eV": 3000, "area_Å²": {"r²SCAN": 1.04, "LDA": 1.03, "PBE0": 1.04, "ωB97M-V": 1.04, "Hartree–Fock": 1.04, "MP2": 1.04, "CCSD(T)": 1.04, "ZBL": 1.03, "Kr–C": 0.967, "Molière": 1.15}, "formulas'_errors_in_%_of_r²SCAN's_area": {"ZBL": -0.5, "Kr–C": -6.7, "Molière": 10.6}, "nuclear_stopping": {"Zr on La": {"energy_in_the_laboratory_eV": 4970, "eV_Å²": {"r²SCAN": 2460.0, "ZBL": 2450.0}}, "La on Zr": {"energy_in_the_laboratory_eV": 7568, "eV_Å²": {"r²SCAN": 3750.0, "ZBL": 3730.0}}}}]}, "electronic_states": {"about": "In r²SCAN. The screening is the energy as a share of the bare nuclei's repulsion. The spin is the excess of electrons with one spin over those with the other, or 2S. Where S² is well over S(S + 1), the determinant mixes several spin states, and its spin needn't be the true ground state's. Other methods' spins are given where their lowest configuration's differs. A dipole is positive if the second atom's end is. The next configuration's energy is over the lowest's, and is given only where one that was run lies within 1 eV. It has to differ in its numbers of σ, π, δ or φ electrons, or of doubly filled orbitals.", "values": [{"distance_Å": 0.35, "screening": 0.0912, "electrons": "37 σ, 40 π, 16 δ, 4 φ", "spin": 1, "S²": 0.75, "highest_filled_level_eV": -3.34, "dipole_D": 0.03, "starts_tried": 8}, {"distance_Å": 0.4, "screening": 0.0716, "electrons": "36 σ, 40 π, 17 δ, 4 φ", "spin": 1, "S²": 0.75, "highest_filled_level_eV": -3.61, "dipole_D": -3.78, "starts_tried": 17}, {"distance_Å": 0.45, "screening": 0.0578, "electrons": "36 σ, 39 π, 18 δ, 4 φ", "spin": 3, "S²": 3.76, "highest_filled_level_eV": -3.6, "dipole_D": -3.0, "next_configuration_eV": 0.72, "starts_tried": 24}, {"distance_Å": 0.5, "screening": 0.0476, "electrons": "36 σ, 39 π, 19 δ, 3 φ", "spin": 3, "S²": 3.76, "highest_filled_level_eV": -3.92, "dipole_D": -2.23, "next_configuration_eV": 0.01, "starts_tried": 28}, {"distance_Å": 0.6, "screening": 0.0326, "electrons": "36 σ, 40 π, 20 δ, 1 φ", "spin": 1, "S²": 0.75, "highest_filled_level_eV": -2.88, "dipole_D": -1.18, "next_configuration_eV": 0.69, "starts_tried": 24}, {"distance_Å": 0.7, "screening": 0.0221, "electrons": "38 σ, 42 π, 17 δ", "spin": 3, "S²": 3.77, "highest_filled_level_eV": -3.89, "dipole_D": -1.72, "spin_in_other_methods": {"Hartree–Fock": 5}, "next_configuration_eV": 0.02, "starts_tried": 28}, {"distance_Å": 0.8, "screening": 0.0153, "electrons": "38 σ, 43 π, 16 δ", "spin": 1, "S²": 0.78, "highest_filled_level_eV": -3.05, "dipole_D": 1.79, "spin_in_other_methods": {"Hartree–Fock": 3}, "next_configuration_eV": 0.78, "starts_tried": 17}, {"distance_Å": 0.9, "screening": 0.0109, "electrons": "37 σ, 44 π, 16 δ", "spin": 1, "S²": 0.79, "highest_filled_level_eV": -3.64, "dipole_D": 3.35, "starts_tried": 16}, {"distance_Å": 1.0, "screening": 0.00799, "electrons": "37 σ, 44 π, 16 δ", "spin": 1, "S²": 0.77, "highest_filled_level_eV": -3.61, "dipole_D": 3.97, "starts_tried": 10}, {"distance_Å": 1.1, "screening": 0.00583, "electrons": "38 σ, 43 π, 16 δ", "spin": 1, "S²": 0.76, "highest_filled_level_eV": -3.92, "dipole_D": 3.35, "next_configuration_eV": 0.18, "starts_tried": 18}, {"distance_Å": 1.2, "screening": 0.00421, "electrons": "39 σ, 42 π, 16 δ", "spin": 3, "S²": 3.76, "highest_filled_level_eV": -3.89, "dipole_D": 1.02, "spin_in_other_methods": {"ωB97M-V": 1}, "next_configuration_eV": 0.22, "starts_tried": 54}, {"distance_Å": 1.3, "screening": 0.00302, "electrons": "40 σ, 42 π, 15 δ", "spin": 3, "S²": 3.76, "highest_filled_level_eV": -3.83, "dipole_D": 0.57, "next_configuration_eV": 0.36, "starts_tried": 52}, {"distance_Å": 1.4, "screening": 0.00211, "electrons": "40 σ, 42 π, 15 δ", "spin": 3, "S²": 3.76, "highest_filled_level_eV": -3.18, "dipole_D": 1.1, "next_configuration_eV": 0.26, "starts_tried": 49}, {"distance_Å": 1.5, "screening": 0.00145, "electrons": "40 σ, 43 π, 14 δ", "spin": 3, "S²": 3.76, "highest_filled_level_eV": -2.98, "dipole_D": 1.2, "next_configuration_eV": 0.11, "starts_tried": 46}, {"distance_Å": 1.6, "screening": 0.000963, "electrons": "40 σ, 43 π, 14 δ", "spin": 3, "S²": 3.76, "highest_filled_level_eV": -2.81, "dipole_D": 1.09, "next_configuration_eV": 0.31, "starts_tried": 45}, {"distance_Å": 1.8, "screening": 0.000339, "electrons": "40 σ, 44 π, 13 δ", "spin": 1, "S²": 0.76, "highest_filled_level_eV": -2.89, "dipole_D": 0.75, "next_configuration_eV": 0.17, "starts_tried": 48}, {"distance_Å": 2.0, "screening": 1.51e-05, "electrons": "40 σ, 44 π, 13 δ", "spin": 1, "S²": 0.76, "highest_filled_level_eV": -2.55, "dipole_D": 1.2, "next_configuration_eV": 0.45, "starts_tried": 47}, {"distance_Å": 2.2, "screening": -0.000123, "electrons": "41 σ, 44 π, 12 δ", "spin": 1, "S²": 1.11, "highest_filled_level_eV": -2.91, "dipole_D": 3.44, "spin_in_other_methods": {"Hartree–Fock": 7}, "next_configuration_eV": 0.04, "starts_tried": 54}, {"distance_Å": 2.4, "screening": -0.000182, "electrons": "41 σ, 44 π, 12 δ", "spin": 1, "S²": 1.09, "highest_filled_level_eV": -3.22, "dipole_D": 3.36, "spin_in_other_methods": {"Hartree–Fock": 7}, "next_configuration_eV": 0.11, "starts_tried": 52}]}, "convergence_with_the_basis": [{"distance_Å": 0.5, "r²SCAN_eV": {"double_zeta": 3165.0, "triple_zeta": 3126.1, "quadruple_zeta": 3107.2}, "triple_over_quadruple_in_%": 0.6}, {"distance_Å": 1.0, "r²SCAN_eV": {"double_zeta": 266.7, "triple_zeta": 262.4, "quadruple_zeta": 260.0}, "triple_over_quadruple_in_%": 0.9}, {"distance_Å": 1.5, "r²SCAN_eV": {"double_zeta": 32.05, "triple_zeta": 31.79, "quadruple_zeta": 31.37}, "triple_over_quadruple_in_%": 1.4}, {"distance_Å": 1.8, "r²SCAN_eV": {"double_zeta": 6.277, "triple_zeta": 6.179, "quadruple_zeta": 6.054}, "triple_over_quadruple_in_%": 2.1}], "against_VASP": {"about": "How close VASP's PAW files can come. These are other runs than those above: r²SCAN without spin and with Fermi smearing of 0.3 eV, for the pair and its atoms, so that both codes treat spin and occupations alike. The values are free energies. VASP had its PBE-made files, a cubic box of 11 Å and the stated cutoff. Its error is against PySCF with all electrons, and includes those of its frozen cores, its overlapping spheres, its cutoff and its box, and that of PySCF's basis. The box's reached 3.5% in tests with Cs, at 3 eV. VASP's error is given as a percentage only where the all-electron repulsion is over 3 eV. A null is a run that didn't converge or finish, as VASP's may not where its spheres overlap far.", "values": [{"distance_Å": 1.0, "all_electrons_eV": 261.8, "VASP_eV": {"Zr_sv and La_s at 400 eV": 247.1, "Zr_sv and La at 400 eV": 141.1, "Zr_sv_GW and La_GW at 900 eV": 269.3}, "error_in_%": {"Zr_sv and La_s at 400 eV": -5.6, "Zr_sv and La at 400 eV": -46.1, "Zr_sv_GW and La_GW at 900 eV": 2.9}}, {"distance_Å": 1.1, "all_electrons_eV": 173.1, "VASP_eV": {"Zr_sv and La_s at 400 eV": 175.0, "Zr_sv and La at 400 eV": 95.91, "Zr_sv_GW and La_GW at 900 eV": 179.8}, "error_in_%": {"Zr_sv and La_s at 400 eV": 1.1, "Zr_sv and La at 400 eV": -44.6, "Zr_sv_GW and La_GW at 900 eV": 3.9}}, {"distance_Å": 1.2, "all_electrons_eV": 114.6, "VASP_eV": {"Zr_sv and La_s at 400 eV": 123.7, "Zr_sv and La at 400 eV": 81.32, "Zr_sv_GW and La_GW at 900 eV": 119.5}, "error_in_%": {"Zr_sv and La_s at 400 eV": 8.0, "Zr_sv and La at 400 eV": -29.0, "Zr_sv_GW and La_GW at 900 eV": 4.3}}, {"distance_Å": 1.3, "all_electrons_eV": 75.81, "VASP_eV": {"Zr_sv and La_s at 400 eV": 88.25, "Zr_sv and La at 400 eV": 68.82, "Zr_sv_GW and La_GW at 900 eV": 78.73}, "error_in_%": {"Zr_sv and La_s at 400 eV": 16.4, "Zr_sv and La at 400 eV": -9.2, "Zr_sv_GW and La_GW at 900 eV": 3.9}}, {"distance_Å": 1.4, "all_electrons_eV": 49.11, "VASP_eV": {"Zr_sv and La_s at 400 eV": 63.68, "Zr_sv and La at 400 eV": 50.03, "Zr_sv_GW and La_GW at 900 eV": 50.48}, "error_in_%": {"Zr_sv and La_s at 400 eV": 29.7, "Zr_sv and La at 400 eV": 1.9, "Zr_sv_GW and La_GW at 900 eV": 2.8}}, {"distance_Å": 1.5, "all_electrons_eV": 31.18, "VASP_eV": {"Zr_sv and La_s at 400 eV": 44.9, "Zr_sv and La at 400 eV": 32.78, "Zr_sv_GW and La_GW at 900 eV": 31.62}, "error_in_%": {"Zr_sv and La_s at 400 eV": 44.0, "Zr_sv and La at 400 eV": 5.1, "Zr_sv_GW and La_GW at 900 eV": 1.4}}, {"distance_Å": 1.6, "all_electrons_eV": 19.07, "VASP_eV": {"Zr_sv and La_s at 400 eV": 29.46, "Zr_sv and La at 400 eV": 20.01, "Zr_sv_GW and La_GW at 900 eV": 19.08}, "error_in_%": {"Zr_sv and La_s at 400 eV": 54.4, "Zr_sv and La at 400 eV": 4.9, "Zr_sv_GW and La_GW at 900 eV": 0.0}}, {"distance_Å": 1.8, "all_electrons_eV": 5.359, "VASP_eV": {"Zr_sv and La_s at 400 eV": 9.058, "Zr_sv and La at 400 eV": 5.441, "Zr_sv_GW and La_GW at 900 eV": 5.184}, "error_in_%": {"Zr_sv and La_s at 400 eV": 69.0, "Zr_sv and La at 400 eV": 1.5, "Zr_sv_GW and La_GW at 900 eV": -3.3}}, {"distance_Å": 2.0, "all_electrons_eV": -0.609, "VASP_eV": {"Zr_sv and La_s at 400 eV": 0.495, "Zr_sv and La at 400 eV": -0.634, "Zr_sv_GW and La_GW at 900 eV": -0.705}}, {"distance_Å": 2.2, "all_electrons_eV": -2.787, "VASP_eV": {"Zr_sv and La_s at 400 eV": -2.325, "Zr_sv and La at 400 eV": -2.796, "Zr_sv_GW and La_GW at 900 eV": -2.829}}, {"distance_Å": 2.4, "all_electrons_eV": -3.304, "VASP_eV": {"Zr_sv and La_s at 400 eV": -3.136, "Zr_sv and La at 400 eV": -3.311, "Zr_sv_GW and La_GW at 900 eV": -3.325}}]}, "notes_on_the_results": {"doubts": ["At 1.8 Å MP2 is over 1.5 eV and over 10% from CCSD(T), so its second order isn't enough there."]}, "run_times": ["a free atom's levels in PySCF, in r²SCAN and then Hartree–Fock, to choose its frozen core, 2 runs (1 atoms): 7 to 38 s each on 16 vCPUs (AMD EPYC).", "all-electron runs of a free atom in PySCF: a search of its configurations in r²SCAN, and then LDA, PBE0, ωB97M-V, Hartree–Fock, MP2 and CCSD(T), 2 runs (1 atoms): 171 to 257 s each on 16 vCPUs (AMD EPYC, Intel Xeon).", "all-electron runs of the pair at each distance in PySCF: a search of its configurations in r²SCAN, and then LDA, PBE0, ωB97M-V, Hartree–Fock, MP2 and CCSD(T) (2 atoms): 14,437 s on 32 vCPUs (AMD EPYC).", "a search of the pair's configurations, in all-electron Hartree–Fock in PySCF (2 atoms): 7,329 s on 16 vCPUs (AMD EPYC).", "all-electron runs of a free atom in PySCF, from each high-spin filling of its s and d orbitals: r²SCAN, LDA, PBE0, ωB97M-V, Hartree–Fock, MP2 and CCSD(T), 2 runs (1 atoms): 260 to 652 s each on 16 vCPUs (AMD EPYC, Intel Xeon).", "all-electron r²SCAN single points without spin in PySCF, of the pair and its atoms (2 atoms): 259 s on 16 vCPUs (AMD EPYC)."]}